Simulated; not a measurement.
{"formula": "La2CoScO6", "space_group": "Fm-3m", "property": "relaxed structure and formation energy", "method": {"name": "r²SCAN+U (U = 2.3 eV on Co)", "program": "dft", "known_error": "On oxides and halides with a U in our tests, it missed measured formation enthalpies by 0.03 eV per atom and volumes by 1% on average. Its competing phases and elements may have used any of our builds. Put on one zero, their energies agreed within 0.13 meV per atom in nine of ten, but about one magnetic run in fifty ended in another state."}, "notes": ["A learned potential took the relaxation's first steps, and DFT finished it. No distortion of lower symmetry was looked for, except any that an order of spins or orbitals brings, so the crystal may be unstable against one.", "The hull is built from a list of measured and predicted phases of these elements, in the same method. Most of those were relaxed by a learned potential and then loosely by DFT, which in a few left the potential's cell as it was.", "The energies of the metals with a U, and of O₂, F₂ and Cl₂, each have a shift that is fitted to measured formation enthalpies.", "In a compound of low-spin Fe, Co or Ni without moments, the gap in r²SCAN+U can be too wide as well as too narrow."], "values": {"formation_energy_eV_per_atom": -3.193, "energy_above_hull_meV_per_atom": 44, "band_gap_eV": 3.27, "gap_is_direct": false, "least_direct_gap_eV": 3.37, "density_g_per_cm3": 6.68, "volume_Å3_per_atom": 11.87, "magnetic_order": "none", "dimensions_of_bonding": 3, "is_polar": false, "nearest_neighbours_Å": {"Co–O": 1.88, "Sc–O": 2.02, "La–O": 2.76}, "neighbours": {"La": "12 O at 2.76 Å [LaO₁₂ cuboctahedron]", "Co": "6 O at 1.88 Å [CoO₆ octahedron]", "Sc": "6 O at 2.02 Å [ScO₆ octahedron]", "O": "1 Co at 1.88 Å, 1 Sc at 2.02 Å (Co–O–Sc 180°) and 4 La at 2.76 Å"}, "shortest_distances_of_other_pairs_Å": {"La–Co": 3.38, "La–Sc": 3.38, "La–La": 3.9, "Co–Sc": 3.9}, "lowest_mixture_of_other_formulas": [{"formula": "LaCoO3", "space_group": "R-3c", "share_of_atoms": 0.5, "formation_energy_eV_per_atom": -2.546, "structure_is_from": "the Materials Project"}, {"formula": "LaScO3", "space_group": "Pnma", "share_of_atoms": 0.5, "formation_energy_eV_per_atom": -3.921, "structure_is_from": "the Materials Project"}], "energy_above_that_mixture_meV_per_atom": 41}, "structure": {"cell": {"a": 7.802}, "sites": [["La", "8c", 0.25, 0.25, 0.25], ["Co", "4a", 0, 0, 0], ["Sc", "4b", 0.5, 0.5, 0.5], ["O", "24e", 0.2408, 0, 0]], "relaxed_in": "r²SCAN+U (U = 2.3 eV on Co)", "before_relaxation": {"source": "a calculated one from the Alexandria database", "space_group": "Fm-3m", "cell": {"a": 7.85}, "sites": [["La", "8c", 0.25, 0.25, 0.25], ["Co", "4a", 0, 0, 0], ["Sc", "4b", 0.5, 0.5, 0.5], ["O", "24e", 0.2409, 0, 0]]}}, "notes_on_the_results": {"notes": ["Through its 12 O, La shares faces with 6 La, 4 Co and 4 Sc, and corners with 12 La. Through its 6 O, Co shares faces with 8 La, and corners with 6 Sc. Through its 6 O, Sc shares faces with 8 La, and corners with 6 Co.", "The formation energy is relative to double hcp La, Co's fitted energy, hcp Sc (ferromagnetic in r²SCAN, unlike the real metal; the moments lower that metal by about 40 meV per Sc atom) and O₂'s fitted energy.", "The crystal lies 44 meV per atom above another structure of this formula, one from our own calculations in space group P2_1/c. That structure has a formation energy of −3.237 eV per atom and 12.1 Å³ per atom, and is listed with 20 atoms in its primitive cell. On its own mesh of k-points, that structure's gap is 3.0 eV in r²SCAN+U.", "This is the lowest state found from four collinear starts. With the two compared states relaxed and with the full k-points, this state lies 1000 meV per Co below parallel spins. Of the final runs with clear moments, the lowest is antiferromagnetic, with moments of up to 3.0 μB, and lies 17.7 meV per Co above the ground state.", "Occupations of the d shells' natural orbitals, out of 1 for each spin, with U = 2.3 eV on Co: Co, 0.99 × 3, 0.33 × 2 in both spins.", "A run that starts from free atoms' orbitals, with high parallel spins, ends instead in a metal with moments of 3.0 μB. That lies 213 meV per atom above the lowest state that a search of the orbitals finds, with both on a starting guess that a learned potential had relaxed and DFT hadn't.", "The band gap is indirect, from X to Γ. The least direct gap lies at X."]}, "run_times": {"relaxation_and_ground_state": ["The learned potential PET-OMat, first guess at the structure, which DFT may not use (10 atoms): 8 s on 4 vCPUs (Intel Xeon).", "r²SCAN+U single point, 2 runs (10 atoms, spin-polarised): 10 s (4×4×4 k-mesh) and 12 s (5×5×5 k-mesh) on 4 vCPUs (AMD EPYC).", "r²SCAN+U search for the lowest filling of the orbitals, 2 runs (10 atoms, spin-polarised, light settings): 71 s (3×3×3 k-mesh) and 2.9 min (16 k-points) on 4 vCPUs (AMD EPYC).", "r²SCAN+U single point, 11 runs: from 5 s (10 atoms, 4×4×4 k-mesh, light settings) to 47 s (20 atoms, 64 k-points, spin-polarised, light settings) on 4 vCPUs (AMD EPYC), summing to 2.9 min.", "r²SCAN+U single point (20 atoms, 160 k-points, spin-polarised): 58 s on 16 vCPUs (AMD EPYC).", "r²SCAN+U relaxation, 3 runs (10 atoms): from 13 s (5×5×5 k-mesh, 5 steps) to 22 s (4×4×4 k-mesh, spin-polarised, 8 steps) on 4 vCPUs (AMD EPYC), summing to 51 s.", "r²SCAN+U relaxation, 3 runs (spin-polarised): from 11 s (10 atoms, 7×7×7 k-mesh, 2 steps) to 86 s (20 atoms, 32 k-points, 17 steps) on 16 vCPUs (AMD EPYC), summing to 2.7 min.", "r²SCAN+U single point with band energies, 2 runs (10 atoms, 7×7×7 k-mesh): 7 s (bands at 6 k-points) and 8 s (bands at 33 k-points) on 4 vCPUs (AMD EPYC).", "Together these used 93 vCPU-minutes."]}}